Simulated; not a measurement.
{"formula": "Ag2MgGeS4", "space_group": "Pmn2_1", "property": "elastic stiffness", "method": {"name": "r²SCAN, from the stresses under strains of about 1% with the atoms relaxed, at 0 K", "program": "dft", "known_error": "In our tests of r²SCAN on semiconductors and insulators without moments, the bulk modulus was typically 6% from the measured one (167 crystals), and the shear modulus 4%, mostly too high (57)."}, "notes": ["The constants are the independent ones, in Voigt's notation, with x along a and y in the plane of a and b.", "The first three moduli are a polycrystal's, as Hill's means of Reuss's and Voigt's bounds, and they give the sound speeds and the Debye temperature. The hydrostatic bulk modulus is a single crystal's, in the limit of zero pressure. The minimum conductivity is Cahill's estimate of what vibrations alone would carry in the same solid fully disordered, at high temperature, and isn't the crystal's.", "An elastically stable crystal can still have unstable vibrations.", "The remaining notes are on the crystal's structure and ground state.", "r²SCAN puts Cu's and Ag's filled d levels too high, so such a compound's gap is typically 0.6 to 1.1 eV too narrow, and can close."], "structure": {"cell": {"a": 7.688, "b": 7.071, "c": 6.581}, "sites": [["Ag", "4b", 0.2413, 0.174, 0], ["Mg", "2a", 0, 0.3541, 0.4787], ["Ge", "2a", 0, 0.6713, 0.9849], ["S", "2a", 0, 0.3826, 0.8527], ["S", "2a", 0, 0.6659, 0.3224], ["S", "4b", 0.2366, 0.8291, 0.8824]], "relaxed_in": "r²SCAN", "starting_structure": "a calculated one from the Alexandria database"}, "values": {"bulk_modulus_GPa": 58.1, "shear_modulus_GPa": 16.5, "young_modulus_GPa": 45.1, "poisson_ratio": 0.37, "elastically_stable": true, "elastic_constants_GPa": {"C11": 77.8, "C12": 46.2, "C13": 37.8, "C22": 83.2, "C23": 48.7, "C33": 99.5, "C44": 13.9, "C55": 15.0, "C66": 13.4}, "density_g_per_cm3": 4.09, "hydrostatic_bulk_modulus_GPa": 57.7, "bulk_modulus_bounds_GPa": [57.7, 58.4], "shear_modulus_bounds_GPa": [16.0, 17.0], "universal_anisotropy_index": 0.33, "bulk_over_shear_modulus": 3.53, "young_moduli_along_x_y_z_GPa": [50.5, 47.3, 68.8], "linear_compressibilities_along_x_y_z_per_TPa": [7.56, 5.07, 4.7], "longitudinal_sound_speed_km_per_s": 4.42, "transverse_sound_speed_km_per_s": 2.01, "mean_sound_speed_km_per_s": 2.26, "debye_temperature_K": 239, "minimum_lattice_thermal_conductivity_W_per_m_K": 0.59}, "ground_state": {"method": "r²SCAN", "program": "dft", "energy_above_hull_meV_per_atom": 8, "magnetic_order": "none"}, "run_times": {"this_property": ["r²SCAN relaxation in a fixed cell for the elastic constants, 7 runs (16 atoms, 54 k-points): from 13 s (2 steps) to 50 s (5 steps) on 16 vCPUs, summing to 3.3 min."]}}